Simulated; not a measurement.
{"material": "amorphous MgSiO₃ on 4H-SiC", "family": "amorphous insulators on GaN and silicon carbide", "design": {"channel": "4H-SiC", "host": "Si", "guest": "Mg", "share": 0.5, "nitrogen": 0}, "what": "one periodic stack of amorphous MgSiO₃ and 4H-SiC(0001), with two interfaces", "formula": "Mg23C120H24O81Si143", "method": "Quenched from the melt with the learned potential PET-MAD, and partly relaxed in r²SCAN with the channel's inner planes held. The barriers use this stack's line-up, HSE06 edges for the channel, and dielectric-dependent PBE0 edges for the vibrating glass. The channel is two mirrored halves, whose backs are capped with hydrogen and face each other across a gap.", "check_against_measurements": {"summary": "Barriers for holes were compared with 18 photoemission values from three groups, mostly of simple oxides on GaN. A change of insulator within one group's values was 0.63 eV off, against 1.03 eV for predicting no change, but among the metal oxides alone it was hardly better than predicting no change. Barriers for electrons failed the same check (1.6 eV off, no better than no change), and oxynitrides, the interface's own dipole and the other properties are unchecked.", "properties": {"barrier for holes": {"bar": "missed, with an error in a change of 0.63 eV, where 0.5 was allowed and predicting no change gives 1.03", "least_change_taken_as_resolved": "0.65 eV"}}, "failed": {"barrier for electrons": "an error in a change of 1.63 eV, against a bar of 0.50 and 1.60 for predicting no change"}}, "caveats": ["The hybrid's gaps of these glasses can miss those of real films by about 2 eV either way. Silica's is 9.9 eV against a measured 8.9 (Afanas'ev and Stesmans, 2000), and MgO's barriers on GaN are 2.3 eV for holes and 0.1 for electrons, against a measured 1.2 and 2.8 (Supardan and colleagues, 2019)."], "caution": "Some of these results are doubtful; see the notes after them.", "against_photoemission": "This very pair wasn't compared. In the check's SiO₂ on 4H-SiC, the insulator's conduction edge over the channel's valence edge is 0.13 eV above one group's measured value, and the barrier for holes is 0.88 eV above one group's measured value. This design may miss by another amount.", "quench_ps": 13.8, "barriers_ev": {"electrons": 1.079, "holes": 3.645}, "r2scan_gap_at_one_k_point_ev": 2.641, "largest_force_left_ev_angstrom": 0.068, "structure_from_learned_potential": {"lattice_angstrom": [[9.228, 5.328, 0.0], [-9.228, 5.328, 0.0], [0.0, 0.0, 46.776]], "sites_fractional": [["Si", 0.9959, 0.4991, 0.5854], ["Si", 0.1604, 0.839, 0.5891], ["Si", 0.0002, 0.0033, 0.5867], ["Si", 0.1567, 0.3337, 0.5844], ["Si", 0.3404, 0.6706, 0.589], ["Si", 0.3321, 0.1772, 0.5869], ["Si", 0.4922, 0.4981, 0.5853], ["Si", 0.6653, 0.8308, 0.5851], ["Si", 0.497, 0.0048, 0.5842], ["Si", 0.6665, 0.3353, 0.5834], ["Si", 0.827, 0.6614, 0.5845], ["Si", 0.8251, 0.1627, 0.5857], ["C", 0.1689, 0.6713, 0.5762], ["C", 0.3277, 0.0037, 0.5741], ["C", 0.1637, 0.1678, 0.5721], ["C", 0.3284, 0.5021, 0.5724], ["C", 0.4998, 0.8362, 0.5728], ["C", 0.499, 0.3355, 0.5719], ["C", 0.6616, 0.6638, 0.5721], ["C", 0.8325, 0.9999, 0.5731], ["C", 0.6643, 0.1671, 0.5712], ["C", 0.8331, 0.5011, 0.5702], ["C", 0.9951, 0.8336, 0.5734], ["C", 0.9894, 0.3311, 0.5714], ["Si", 0.1678, 0.6681, 0.5334], ["Si", 0.3315, 0.0006, 0.5327], ["Si", 0.1663, 0.1665, 0.5321], ["Si", 0.3325, 0.501, 0.5322], ["Si", 0.4995, 0.8333, 0.5322], ["Si", 0.4995, 0.3336, 0.5317], ["Si", 0.6655, 0.6657, 0.5318], ["Si", 0.8338, 0.0002, 0.5322], ["Si", 0.6671, 0.167, 0.5313], ["Si", 0.8335, 0.5001, 0.531], ["Si", 0.9996, 0.8337, 0.5324], ["Si", 0.9974, 0.3327, 0.5317], ["C", 0.1667, 0.5, 0.5187], ["C", 0.3333, 0.8333, 0.5187], ["C", 0.1667, 1.0, 0.5187], ["C", 0.3333, 0.3333, 0.5187], ["C", 0.5, 0.6667, 0.5187], ["C", 0.5, 0.1667, 0.5187], ["C", 0.6667, 0.5, 0.5187], ["C", 0.8333, 0.8333, 0.5187], ["C", 0.6667, 1.0, 0.5187], ["C", 0.8333, 0.3333, 0.5187], ["C", 0.0, 0.6667, 0.5187], ["C", 0.0, 0.1667, 0.5187], ["Si", 0.1667, 0.5, 0.4782], ["Si", 0.3333, 0.8333, 0.4782], ["Si", 0.1667, 1.0, 0.4782], ["Si", 0.3333, 0.3333, 0.4782], ["Si", 0.5, 0.6667, 0.4782], ["Si", 0.5, 0.1667, 0.4782], ["Si", 0.6667, 0.5, 0.4782], ["Si", 0.8333, 0.8333, 0.4782], ["Si", 0.6667, 1.0, 0.4782], ["Si", 0.8333, 0.3333, 0.4782], ["Si", 0.0, 0.6667, 0.4782], ["Si", 0.0, 0.1667, 0.4782], ["C", 0.1667, 0.6667, 0.4647], ["C", 0.3333, 0.0, 0.4647], ["C", 0.1667, 0.1667, 0.4647], ["C", 0.3333, 0.5, 0.4647], ["C", 0.5, 0.8333, 0.4647], ["C", 0.5, 0.3333, 0.4647], ["C", 0.6667, 0.6667, 0.4647], ["C", 0.8333, 0.0, 0.4647], ["C", 0.6667, 0.1667, 0.4647], ["C", 0.8333, 0.5, 0.4647], ["C", 0.0, 0.8333, 0.4647], ["C", 0.0, 0.3333, 0.4647], ["Si", 0.1667, 0.6667, 0.4244], ["Si", 0.3333, 0.0, 0.4244], ["Si", 0.1667, 0.1667, 0.4244], ["Si", 0.3333, 0.5, 0.4244], ["Si", 0.5, 0.8333, 0.4244], ["Si", 0.5, 0.3333, 0.4244], ["Si", 0.6667, 0.6667, 0.4244], ["Si", 0.8333, 0.0, 0.4244], ["Si", 0.6667, 0.1667, 0.4244], ["Si", 0.8333, 0.5, 0.4244], ["Si", 0.0, 0.8333, 0.4244], ["Si", 0.0, 0.3333, 0.4244], ["C", 1.0, 0.5, 0.411], ["C", 0.1667, 0.8333, 0.411], ["C", 0.0, 0.0, 0.411], ["C", 0.1667, 0.3333, 0.411], ["C", 0.3333, 0.6667, 0.411], ["C", 0.3333, 0.1667, 0.411], ["C", 0.5, 0.5, 0.411], ["C", 0.6667, 0.8333, 0.411], ["C", 0.5, 1.0, 0.411], ["C", 0.6667, 0.3333, 0.411], ["C", 0.8333, 0.6667, 0.411], ["C", 0.8333, 0.1667, 0.411], ["Si", 1.0, 0.5, 0.3705], ["Si", 0.1667, 0.8333, 0.3705], ["Si", 0.0, 0.0, 0.3705], ["Si", 0.1667, 0.3333, 0.3705], ["Si", 0.3333, 0.6667, 0.3705], ["Si", 0.3333, 0.1667, 0.3705], ["Si", 0.5, 0.5, 0.3705], ["Si", 0.6667, 0.8333, 0.3705], ["Si", 0.5, 1.0, 0.3705], ["Si", 0.6667, 0.3333, 0.3705], ["Si", 0.8333, 0.6667, 0.3705], ["Si", 0.8333, 0.1667, 0.3705], ["C", 0.1667, 0.6667, 0.3571], ["C", 0.3333, 0.0, 0.3571], ["C", 0.1667, 0.1667, 0.3571], ["C", 0.3333, 0.5, 0.3571], ["C", 0.5, 0.8333, 0.3571], ["C", 0.5, 0.3333, 0.3571], ["C", 0.6667, 0.6667, 0.3571], ["C", 0.8333, 0.0, 0.3571], ["C", 0.6667, 0.1667, 0.3571], ["C", 0.8333, 0.5, 0.3571], ["C", 0.0, 0.8333, 0.3571], ["C", 0.0, 0.3333, 0.3571], ["H", 0.1667, 0.6667, 0.3342], ["H", 0.3333, 0.0, 0.3342], ["H", 0.1667, 0.1667, 0.3342], ["H", 0.3333, 0.5, 0.3342], ["H", 0.5, 0.8333, 0.3342], ["H", 0.5, 0.3333, 0.3342], ["H", 0.6667, 0.6667, 0.3342], ["H", 0.8333, 0.0, 0.3342], ["H", 0.6667, 0.1667, 0.3342], ["H", 0.8333, 0.5, 0.3342], ["H", 0.0, 0.8333, 0.3342], ["H", 0.0, 0.3333, 0.3342], ["Si", 0.9991, 0.5022, 0.9998], ["Si", 0.1687, 0.8352, 0.9984], ["Si", 0.0036, 0.0056, 0.0009], ["Si", 0.1698, 0.3373, 0.9994], ["Si", 0.3315, 0.6676, 0.9993], ["Si", 0.3366, 0.1665, 0.9995], ["Si", 0.4998, 0.5028, 0.0011], ["Si", 0.6765, 0.8345, 0.9994], ["Si", 0.501, 0.9967, 0.9987], ["Si", 0.6688, 0.3323, 0.0011], ["Si", 0.8332, 0.6636, 0.0002], ["Si", 0.8304, 0.1658, 0.9991], ["C", 0.1667, 0.6692, 0.0131], ["C", 0.3352, 0.9982, 0.0128], ["C", 0.1703, 0.1697, 0.0129], ["C", 0.3333, 0.5025, 0.0137], ["C", 0.5051, 0.8323, 0.0117], ["C", 0.5008, 0.3346, 0.0136], ["C", 0.6698, 0.6681, 0.0136], ["C", 0.8358, 0.002, 0.0134], ["C", 0.6648, 0.1631, 0.0134], ["C", 0.8341, 0.5002, 0.0144], ["C", 0.0013, 0.8349, 0.0123], ["C", 0.9997, 0.3335, 0.0126], ["Si", 0.1666, 0.6671, 0.0535], ["Si", 0.3337, 0.9994, 0.0534], ["Si", 0.1674, 0.1673, 0.0537], ["Si", 0.3329, 0.5003, 0.0539], ["Si", 0.5011, 0.8332, 0.0531], ["Si", 0.4999, 0.3332, 0.0538], ["Si", 0.6673, 0.6672, 0.054], ["Si", 0.8335, 0.0004, 0.0539], ["Si", 0.6661, 0.1657, 0.0537], ["Si", 0.8335, 0.5, 0.0542], ["Si", 0.0005, 0.8334, 0.0534], ["Si", 0.9998, 0.3334, 0.0533], ["C", 0.1667, 0.5, 0.0672], ["C", 0.3333, 0.8333, 0.0672], ["C", 0.1667, 1.0, 0.0672], ["C", 0.3333, 0.3333, 0.0672], ["C", 0.5, 0.6667, 0.0672], ["C", 0.5, 0.1667, 0.0672], ["C", 0.6667, 0.5, 0.0672], ["C", 0.8333, 0.8333, 0.0672], ["C", 0.6667, 1.0, 0.0672], ["C", 0.8333, 0.3333, 0.0672], ["C", 0.0, 0.6667, 0.0672], ["C", 0.0, 0.1667, 0.0672], ["Si", 0.1667, 0.5, 0.1077], ["Si", 0.3333, 0.8333, 0.1077], ["Si", 0.1667, 1.0, 0.1077], ["Si", 0.3333, 0.3333, 0.1077], ["Si", 0.5, 0.6667, 0.1077], ["Si", 0.5, 0.1667, 0.1077], ["Si", 0.6667, 0.5, 0.1077], ["Si", 0.8333, 0.8333, 0.1077], ["Si", 0.6667, 1.0, 0.1077], ["Si", 0.8333, 0.3333, 0.1077], ["Si", 0.0, 0.6667, 0.1077], ["Si", 0.0, 0.1667, 0.1077], ["C", 0.1667, 0.6667, 0.1211], ["C", 0.3333, 0.0, 0.1211], ["C", 0.1667, 0.1667, 0.1211], ["C", 0.3333, 0.5, 0.1211], ["C", 0.5, 0.8333, 0.1211], ["C", 0.5, 0.3333, 0.1211], ["C", 0.6667, 0.6667, 0.1211], ["C", 0.8333, 0.0, 0.1211], ["C", 0.6667, 0.1667, 0.1211], ["C", 0.8333, 0.5, 0.1211], ["C", 0.0, 0.8333, 0.1211], ["C", 0.0, 0.3333, 0.1211], ["Si", 0.1667, 0.6667, 0.1615], ["Si", 0.3333, 0.0, 0.1615], ["Si", 0.1667, 0.1667, 0.1615], ["Si", 0.3333, 0.5, 0.1615], ["Si", 0.5, 0.8333, 0.1615], ["Si", 0.5, 0.3333, 0.1615], ["Si", 0.6667, 0.6667, 0.1615], ["Si", 0.8333, 0.0, 0.1615], ["Si", 0.6667, 0.1667, 0.1615], ["Si", 0.8333, 0.5, 0.1615], ["Si", 0.0, 0.8333, 0.1615], ["Si", 0.0, 0.3333, 0.1615], ["C", 1.0, 0.5, 0.1748], ["C", 0.1667, 0.8333, 0.1748], ["C", 0.0, 0.0, 0.1748], ["C", 0.1667, 0.3333, 0.1748], ["C", 0.3333, 0.6667, 0.1748], ["C", 0.3333, 0.1667, 0.1748], ["C", 0.5, 0.5, 0.1748], ["C", 0.6667, 0.8333, 0.1748], ["C", 0.5, 1.0, 0.1748], ["C", 0.6667, 0.3333, 0.1748], ["C", 0.8333, 0.6667, 0.1748], ["C", 0.8333, 0.1667, 0.1748], ["Si", 1.0, 0.5, 0.2153], ["Si", 0.1667, 0.8333, 0.2153], ["Si", 0.0, 0.0, 0.2153], ["Si", 0.1667, 0.3333, 0.2153], ["Si", 0.3333, 0.6667, 0.2153], ["Si", 0.3333, 0.1667, 0.2153], ["Si", 0.5, 0.5, 0.2153], ["Si", 0.6667, 0.8333, 0.2153], ["Si", 0.5, 1.0, 0.2153], ["Si", 0.6667, 0.3333, 0.2153], ["Si", 0.8333, 0.6667, 0.2153], ["Si", 0.8333, 0.1667, 0.2153], ["C", 0.1667, 0.6667, 0.2288], ["C", 0.3333, 0.0, 0.2288], ["C", 0.1667, 0.1667, 0.2288], ["C", 0.3333, 0.5, 0.2288], ["C", 0.5, 0.8333, 0.2288], ["C", 0.5, 0.3333, 0.2288], ["C", 0.6667, 0.6667, 0.2288], ["C", 0.8333, 0.0, 0.2288], ["C", 0.6667, 0.1667, 0.2288], ["C", 0.8333, 0.5, 0.2288], ["C", 0.0, 0.8333, 0.2288], ["C", 0.0, 0.3333, 0.2288], ["H", 0.1667, 0.6667, 0.2517], ["H", 0.3333, 0.0, 0.2517], ["H", 0.1667, 0.1667, 0.2517], ["H", 0.3333, 0.5, 0.2517], ["H", 0.5, 0.8333, 0.2517], ["H", 0.5, 0.3333, 0.2517], ["H", 0.6667, 0.6667, 0.2517], ["H", 0.8333, 0.0, 0.2517], ["H", 0.6667, 0.1667, 0.2517], ["H", 0.8333, 0.5, 0.2517], ["H", 0.0, 0.8333, 0.2517], ["H", 0.0, 0.3333, 0.2517], ["O", 0.9703, 0.4929, 0.6202], ["O", 0.8434, 0.8664, 0.7372], ["O", 0.8284, 0.535, 0.7646], ["O", 0.7687, 0.9318, 0.8276], ["O", 0.3367, 0.153, 0.965], ["Mg", 0.5468, 0.6237, 0.7123], ["O", 0.693, 0.5587, 0.7143], ["O", 0.664, 0.8144, 0.6199], ["O", 0.5066, 0.381, 0.6661], ["O", 0.5262, 0.34, 0.9235], ["O", 0.4996, 0.9891, 0.9629], ["Mg", 0.0957, 0.2273, 0.8871], ["O", 0.1431, 0.8609, 0.6237], ["O", 0.8176, 0.0032, 0.9177], ["Mg", 0.7449, 0.6343, 0.6725], ["O", 0.5758, 0.8001, 0.7385], ["Si", 0.6405, 0.0631, 0.641], ["Mg", 0.7904, 0.2156, 0.894], ["Si", 0.251, 0.5094, 0.8489], ["O", 0.4045, 0.4802, 0.9042], ["Mg", 0.3478, 0.3299, 0.7488], ["O", 0.5634, 0.67, 0.67], ["O", 0.105, 0.5084, 0.8613], ["O", 0.9846, 0.0476, 0.8632], ["O", 0.9966, 0.2467, 0.6874], ["O", 0.6692, 0.331, 0.9666], ["O", 0.5914, 0.1179, 0.9064], ["O", 0.9307, 0.8106, 0.6648], ["Mg", 0.6243, 0.9512, 0.9365], ["Si", 0.2269, 0.8772, 0.7338], ["O", 0.8611, 0.3583, 0.8011], ["O", 0.3199, 0.9845, 0.9136], ["Si", 0.3939, 0.3131, 0.904], ["Mg", 0.6827, 0.3932, 0.7395], ["O", 0.2249, 0.3469, 0.8529], ["Si", 0.7626, 0.9557, 0.7399], ["Si", 0.2705, 0.1054, 0.696], ["O", 0.4186, 0.2182, 0.8781], ["O", 0.4346, 0.1373, 0.6963], ["Mg", 0.878, 0.7037, 0.7371], ["O", 0.6673, 0.1632, 0.6674], ["O", 0.4718, 0.4909, 0.62], ["O", 0.1736, 0.9785, 0.7182], ["Si", 0.0235, 0.4926, 0.8929], ["Si", 0.368, 0.1294, 0.7777], ["O", 0.8252, 0.6512, 0.9651], ["O", 0.9205, 0.1547, 0.7395], ["O", 0.0798, 0.7227, 0.7379], ["O", 0.2462, 0.3408, 0.6611], ["Si", 0.439, 0.0801, 0.8893], ["Si", 0.941, 0.4955, 0.7789], ["Mg", 0.1697, 0.596, 0.732], ["Mg", 0.9275, 0.2355, 0.7776], ["Mg", 0.8934, 0.3803, 0.8412], ["O", 0.3108, 0.818, 0.8177], ["Si", 0.1833, 0.3385, 0.6929], ["O", 0.9928, 0.5046, 0.9648], ["O", 0.826, 0.1606, 0.9642], ["O", 0.685, 0.345, 0.6181], ["Mg", 0.9949, 0.3339, 0.9504], ["O", 0.7421, 0.0053, 0.7738], ["O", 0.3819, 0.6862, 0.6239], ["Mg", 0.1978, 0.2268, 0.8187], ["O", 0.3241, 0.6681, 0.9645], ["O", 0.1639, 0.8347, 0.9625], ["O", 0.5807, 0.0052, 0.8138], ["Mg", 0.3474, 0.5168, 0.9461], ["O", 0.463, 0.7536, 0.9154], ["O", 0.5122, 0.0302, 0.6186], ["O", 0.4311, 0.9954, 0.86], ["O", 0.0075, 0.0105, 0.6228], ["Mg", 0.9924, 0.6727, 0.9438], ["Mg", 0.1821, 0.0248, 0.9382], ["Mg", 0.6292, 0.3117, 0.6803], ["O", 0.7128, 0.8501, 0.9628], ["O", 0.3002, 0.9684, 0.7639], ["Si", 0.2339, 0.6721, 0.7994], ["O", 0.3955, 0.6366, 0.863], ["Si", 0.8545, 0.2011, 0.7124], ["O", 0.4897, 0.2564, 0.7573], ["O", 0.2591, 0.1965, 0.7821], ["O", 0.5626, 0.9048, 0.6582], ["Si", 0.8992, 0.0876, 0.8392], ["O", 0.5034, 0.5163, 0.9664], ["O", 0.9993, 0.1762, 0.812], ["O", 0.0042, 0.0144, 0.9647], ["O", 0.0675, 0.6324, 0.7976], ["O", 0.8584, 0.4253, 0.8813], ["O", 0.3137, 0.6855, 0.768], ["Si", 0.8662, 0.9248, 0.9427], ["O", 0.8444, 0.1863, 0.8555], ["Si", 0.6581, 0.918, 0.8025], ["O", 0.782, 0.3007, 0.7166], ["Si", 0.8249, 0.4892, 0.6325], ["O", 0.7174, 0.026, 0.7109], ["Mg", 0.3026, 0.7968, 0.9353], ["O", 0.6565, 0.7122, 0.8852], ["O", 0.3373, 0.2129, 0.6211], ["Mg", 0.0052, 0.1894, 0.6438], ["Si", 0.0616, 0.9203, 0.6461], ["O", 0.4037, 0.1054, 0.8109], ["O", 0.7989, 0.1312, 0.6223], ["O", 0.1255, 0.3265, 0.6172], ["O", 0.4426, 0.5363, 0.752], ["Mg", 0.5132, 0.1705, 0.9452], ["Mg", 0.5143, 0.9921, 0.6967], ["O", 0.2254, 0.2067, 0.9128], ["Si", 0.4723, 0.6903, 0.7635], ["O", 0.3371, 0.8433, 0.7165], ["Mg", 0.8442, 0.8762, 0.8871], ["O", 0.0981, 0.6349, 0.9122], ["O", 0.2488, 0.2438, 0.7103], ["Si", 0.3899, 0.3545, 0.6429], ["O", 0.184, 0.0555, 0.6656], ["O", 0.2476, 0.5413, 0.815], ["O", 0.5514, 0.7496, 0.7944], ["O", 0.1749, 0.3524, 0.9644], ["O", 0.2361, 0.4873, 0.7086], ["O", 0.0267, 0.4402, 0.7583], ["Mg", 0.6497, 0.4867, 0.9492], ["O", 0.8168, 0.6296, 0.619], ["Si", 0.5329, 0.7497, 0.6438], ["Si", 0.4924, 0.6574, 0.8919], ["Si", 0.4291, 0.9821, 0.8259], ["O", 0.9383, 0.851, 0.9224], ["O", 0.806, 0.4883, 0.6656], ["O", 0.0126, 0.3429, 0.9077]]}, "structure_after_r2scan": {"lattice_angstrom": [[9.228, 5.328, 0.0], [-9.228, 5.328, 0.0], [0.0, 0.0, 46.776]], "sites_fractional": [["Si", 0.9975, 0.4984, 0.5856], ["Si", 0.1617, 0.8374, 0.589], ["Si", 0.0016, 0.0018, 0.5867], ["Si", 0.1585, 0.3331, 0.5848], ["Si", 0.3416, 0.6692, 0.5891], ["Si", 0.3334, 0.1754, 0.5867], ["Si", 0.4934, 0.4966, 0.5853], ["Si", 0.6665, 0.8296, 0.5852], ["Si", 0.4986, 0.0037, 0.5846], ["Si", 0.6674, 0.3337, 0.5836], ["Si", 0.8279, 0.6604, 0.5848], ["Si", 0.8265, 0.1616, 0.5856], ["C", 0.1701, 0.6703, 0.5765], ["C", 0.3293, 0.0023, 0.5743], ["C", 0.165, 0.167, 0.5723], ["C", 0.3298, 0.5011, 0.5725], ["C", 0.5009, 0.8355, 0.573], ["C", 0.5004, 0.3344, 0.5719], ["C", 0.6628, 0.6629, 0.5722], ["C", 0.8337, 0.9987, 0.5732], ["C", 0.6653, 0.1661, 0.5713], ["C", 0.834, 0.5002, 0.5705], ["C", 0.9959, 0.8321, 0.5735], ["C", 0.9913, 0.3306, 0.5717], ["Si", 0.168, 0.6677, 0.5335], ["Si", 0.3319, 0.0003, 0.5328], ["Si", 0.1664, 0.1663, 0.5322], ["Si", 0.3326, 0.5007, 0.5323], ["Si", 0.4997, 0.8331, 0.5324], ["Si", 0.4998, 0.3334, 0.5318], ["Si", 0.6657, 0.6655, 0.5319], ["Si", 0.8339, 1.0, 0.5322], ["Si", 0.6672, 0.1669, 0.5314], ["Si", 0.8335, 0.4999, 0.5312], ["Si", 0.9995, 0.8333, 0.5325], ["Si", 0.9975, 0.3325, 0.5318], ["C", 0.1667, 0.5, 0.5187], ["C", 0.3333, 0.8333, 0.5187], ["C", 0.1667, 1.0, 0.5187], ["C", 0.3333, 0.3333, 0.5187], ["C", 0.5, 0.6667, 0.5187], ["C", 0.5, 0.1667, 0.5187], ["C", 0.6667, 0.5, 0.5187], ["C", 0.8333, 0.8333, 0.5187], ["C", 0.6667, 1.0, 0.5187], ["C", 0.8333, 0.3333, 0.5187], ["C", 0.0, 0.6667, 0.5187], ["C", 0.0, 0.1667, 0.5187], ["Si", 0.1667, 0.5, 0.4782], ["Si", 0.3333, 0.8333, 0.4782], ["Si", 0.1667, 1.0, 0.4782], ["Si", 0.3333, 0.3333, 0.4782], ["Si", 0.5, 0.6667, 0.4782], ["Si", 0.5, 0.1667, 0.4782], ["Si", 0.6667, 0.5, 0.4782], ["Si", 0.8333, 0.8333, 0.4782], ["Si", 0.6667, 1.0, 0.4782], ["Si", 0.8333, 0.3333, 0.4782], ["Si", 0.0, 0.6667, 0.4782], ["Si", 0.0, 0.1667, 0.4782], ["C", 0.1667, 0.6667, 0.4647], ["C", 0.3333, 0.0, 0.4647], ["C", 0.1667, 0.1667, 0.4647], ["C", 0.3333, 0.5, 0.4647], ["C", 0.5, 0.8333, 0.4647], ["C", 0.5, 0.3333, 0.4647], ["C", 0.6667, 0.6667, 0.4647], ["C", 0.8333, 0.0, 0.4647], ["C", 0.6667, 0.1667, 0.4647], ["C", 0.8333, 0.5, 0.4647], ["C", 0.0, 0.8333, 0.4647], ["C", 0.0, 0.3333, 0.4647], ["Si", 0.1667, 0.6667, 0.4244], ["Si", 0.3333, 0.0, 0.4244], ["Si", 0.1667, 0.1667, 0.4244], ["Si", 0.3333, 0.5, 0.4244], ["Si", 0.5, 0.8333, 0.4244], ["Si", 0.5, 0.3333, 0.4244], ["Si", 0.6667, 0.6667, 0.4244], ["Si", 0.8333, 0.0, 0.4244], ["Si", 0.6667, 0.1667, 0.4244], ["Si", 0.8333, 0.5, 0.4244], ["Si", 0.0, 0.8333, 0.4244], ["Si", 0.0, 0.3333, 0.4244], ["C", 1.0, 0.5, 0.411], ["C", 0.1667, 0.8333, 0.411], ["C", 0.0, 0.0, 0.411], ["C", 0.1667, 0.3333, 0.411], ["C", 0.3333, 0.6667, 0.411], ["C", 0.3333, 0.1667, 0.411], ["C", 0.5, 0.5, 0.411], ["C", 0.6667, 0.8333, 0.411], ["C", 0.5, 1.0, 0.411], ["C", 0.6667, 0.3333, 0.411], ["C", 0.8333, 0.6667, 0.411], ["C", 0.8333, 0.1667, 0.411], ["Si", 1.0, 0.5, 0.3705], ["Si", 0.1667, 0.8333, 0.3705], ["Si", 0.0, 0.0, 0.3705], ["Si", 0.1667, 0.3333, 0.3705], ["Si", 0.3333, 0.6667, 0.3705], ["Si", 0.3333, 0.1667, 0.3705], ["Si", 0.5, 0.5, 0.3705], ["Si", 0.6667, 0.8333, 0.3705], ["Si", 0.5, 1.0, 0.3705], ["Si", 0.6667, 0.3333, 0.3705], ["Si", 0.8333, 0.6667, 0.3705], ["Si", 0.8333, 0.1667, 0.3705], ["C", 0.1667, 0.6667, 0.3571], ["C", 0.3333, 0.0, 0.3571], ["C", 0.1667, 0.1667, 0.3571], ["C", 0.3333, 0.5, 0.3571], ["C", 0.5, 0.8333, 0.3571], ["C", 0.5, 0.3333, 0.3571], ["C", 0.6667, 0.6667, 0.3571], ["C", 0.8333, 0.0, 0.3571], ["C", 0.6667, 0.1667, 0.3571], ["C", 0.8333, 0.5, 0.3571], ["C", 0.0, 0.8333, 0.3571], ["C", 0.0, 0.3333, 0.3571], ["H", 0.1667, 0.6667, 0.3342], ["H", 0.3333, 0.0, 0.3342], ["H", 0.1667, 0.1667, 0.3342], ["H", 0.3333, 0.5, 0.3342], ["H", 0.5, 0.8333, 0.3342], ["H", 0.5, 0.3333, 0.3342], ["H", 0.6667, 0.6667, 0.3342], ["H", 0.8333, 0.0, 0.3342], ["H", 0.6667, 0.1667, 0.3342], ["H", 0.8333, 0.5, 0.3342], ["H", 0.0, 0.8333, 0.3342], ["H", 0.0, 0.3333, 0.3342], ["Si", 0.9988, 0.5013, 1.0], ["Si", 0.1686, 0.8345, 0.9988], ["Si", 0.0031, 0.0042, 0.0013], ["Si", 0.1694, 0.336, 0.9997], ["Si", 0.3316, 0.6665, 0.9994], ["Si", 0.3363, 0.1657, 0.9997], ["Si", 0.4997, 0.5015, 0.0013], ["Si", 0.6762, 0.8335, 0.9997], ["Si", 0.5008, 0.9962, 0.9988], ["Si", 0.6686, 0.3319, 0.0011], ["Si", 0.8328, 0.6628, 0.0004], ["Si", 0.8297, 0.1644, 0.9993], ["C", 0.1667, 0.6684, 0.0131], ["C", 0.3352, 0.9978, 0.013], ["C", 0.17, 0.1688, 0.013], ["C", 0.3332, 0.5016, 0.0138], ["C", 0.5048, 0.8318, 0.0117], ["C", 0.5006, 0.3338, 0.0137], ["C", 0.6694, 0.6671, 0.0137], ["C", 0.8356, 0.0013, 0.0136], ["C", 0.6647, 0.1629, 0.0135], ["C", 0.834, 0.4994, 0.0144], ["C", 0.001, 0.8342, 0.0124], ["C", 0.9992, 0.3325, 0.0126], ["Si", 0.1666, 0.6671, 0.0535], ["Si", 0.3338, 0.9993, 0.0534], ["Si", 0.1675, 0.1673, 0.0536], ["Si", 0.3329, 0.5002, 0.0539], ["Si", 0.5012, 0.833, 0.0532], ["Si", 0.4998, 0.3331, 0.0538], ["Si", 0.6672, 0.6669, 0.054], ["Si", 0.8334, 0.0002, 0.0539], ["Si", 0.666, 0.1656, 0.0537], ["Si", 0.8334, 0.4999, 0.0541], ["Si", 0.0003, 0.8331, 0.0535], ["Si", 0.9996, 0.3331, 0.0533], ["C", 0.1667, 0.5, 0.0672], ["C", 0.3333, 0.8333, 0.0672], ["C", 0.1667, 1.0, 0.0672], ["C", 0.3333, 0.3333, 0.0672], ["C", 0.5, 0.6667, 0.0672], ["C", 0.5, 0.1667, 0.0672], ["C", 0.6667, 0.5, 0.0672], ["C", 0.8333, 0.8333, 0.0672], ["C", 0.6667, 1.0, 0.0672], ["C", 0.8333, 0.3333, 0.0672], ["C", 0.0, 0.6667, 0.0672], ["C", 0.0, 0.1667, 0.0672], ["Si", 0.1667, 0.5, 0.1077], ["Si", 0.3333, 0.8333, 0.1077], ["Si", 0.1667, 1.0, 0.1077], ["Si", 0.3333, 0.3333, 0.1077], ["Si", 0.5, 0.6667, 0.1077], ["Si", 0.5, 0.1667, 0.1077], ["Si", 0.6667, 0.5, 0.1077], ["Si", 0.8333, 0.8333, 0.1077], ["Si", 0.6667, 1.0, 0.1077], ["Si", 0.8333, 0.3333, 0.1077], ["Si", 0.0, 0.6667, 0.1077], ["Si", 0.0, 0.1667, 0.1077], ["C", 0.1667, 0.6667, 0.1211], ["C", 0.3333, 0.0, 0.1211], ["C", 0.1667, 0.1667, 0.1211], ["C", 0.3333, 0.5, 0.1211], ["C", 0.5, 0.8333, 0.1211], ["C", 0.5, 0.3333, 0.1211], ["C", 0.6667, 0.6667, 0.1211], ["C", 0.8333, 0.0, 0.1211], ["C", 0.6667, 0.1667, 0.1211], ["C", 0.8333, 0.5, 0.1211], ["C", 0.0, 0.8333, 0.1211], ["C", 0.0, 0.3333, 0.1211], ["Si", 0.1667, 0.6667, 0.1615], ["Si", 0.3333, 0.0, 0.1615], ["Si", 0.1667, 0.1667, 0.1615], ["Si", 0.3333, 0.5, 0.1615], ["Si", 0.5, 0.8333, 0.1615], ["Si", 0.5, 0.3333, 0.1615], ["Si", 0.6667, 0.6667, 0.1615], ["Si", 0.8333, 0.0, 0.1615], ["Si", 0.6667, 0.1667, 0.1615], ["Si", 0.8333, 0.5, 0.1615], ["Si", 0.0, 0.8333, 0.1615], ["Si", 0.0, 0.3333, 0.1615], ["C", 1.0, 0.5, 0.1748], ["C", 0.1667, 0.8333, 0.1748], ["C", 0.0, 0.0, 0.1748], ["C", 0.1667, 0.3333, 0.1748], ["C", 0.3333, 0.6667, 0.1748], ["C", 0.3333, 0.1667, 0.1748], ["C", 0.5, 0.5, 0.1748], ["C", 0.6667, 0.8333, 0.1748], ["C", 0.5, 1.0, 0.1748], ["C", 0.6667, 0.3333, 0.1748], ["C", 0.8333, 0.6667, 0.1748], ["C", 0.8333, 0.1667, 0.1748], ["Si", 1.0, 0.5, 0.2153], ["Si", 0.1667, 0.8333, 0.2153], ["Si", 0.0, 0.0, 0.2153], ["Si", 0.1667, 0.3333, 0.2153], ["Si", 0.3333, 0.6667, 0.2153], ["Si", 0.3333, 0.1667, 0.2153], ["Si", 0.5, 0.5, 0.2153], ["Si", 0.6667, 0.8333, 0.2153], ["Si", 0.5, 1.0, 0.2153], ["Si", 0.6667, 0.3333, 0.2153], ["Si", 0.8333, 0.6667, 0.2153], ["Si", 0.8333, 0.1667, 0.2153], ["C", 0.1667, 0.6667, 0.2288], ["C", 0.3333, 0.0, 0.2288], ["C", 0.1667, 0.1667, 0.2288], ["C", 0.3333, 0.5, 0.2288], ["C", 0.5, 0.8333, 0.2288], ["C", 0.5, 0.3333, 0.2288], ["C", 0.6667, 0.6667, 0.2288], ["C", 0.8333, 0.0, 0.2288], ["C", 0.6667, 0.1667, 0.2288], ["C", 0.8333, 0.5, 0.2288], ["C", 0.0, 0.8333, 0.2288], ["C", 0.0, 0.3333, 0.2288], ["H", 0.1667, 0.6667, 0.2517], ["H", 0.3333, 0.0, 0.2517], ["H", 0.1667, 0.1667, 0.2517], ["H", 0.3333, 0.5, 0.2517], ["H", 0.5, 0.8333, 0.2517], ["H", 0.5, 0.3333, 0.2517], ["H", 0.6667, 0.6667, 0.2517], ["H", 0.8333, 0.0, 0.2517], ["H", 0.6667, 0.1667, 0.2517], ["H", 0.8333, 0.5, 0.2517], ["H", 0.0, 0.8333, 0.2517], ["H", 0.0, 0.3333, 0.2517], ["O", 0.9728, 0.4925, 0.6205], ["O", 0.8504, 0.8618, 0.7382], ["O", 0.8368, 0.5323, 0.7644], ["O", 0.7762, 0.9301, 0.828], ["O", 0.3373, 0.1525, 0.9653], ["Mg", 0.5561, 0.6232, 0.7124], ["O", 0.701, 0.5578, 0.7142], ["O", 0.6669, 0.8141, 0.6201], ["O", 0.5068, 0.3749, 0.6664], ["O", 0.5281, 0.3399, 0.9231], ["O", 0.5, 0.9886, 0.963], ["Mg", 0.097, 0.2267, 0.8879], ["O", 0.1452, 0.8576, 0.6238], ["O", 0.8215, 0.0012, 0.9181], ["Mg", 0.7513, 0.6345, 0.6721], ["O", 0.5839, 0.7979, 0.7391], ["Si", 0.6442, 0.0607, 0.6411], ["Mg", 0.7922, 0.2187, 0.8933], ["Si", 0.257, 0.5102, 0.8496], ["O", 0.4066, 0.4818, 0.9047], ["Mg", 0.3539, 0.3274, 0.7489], ["O", 0.5679, 0.6683, 0.67], ["O", 0.111, 0.5099, 0.8617], ["O", 0.989, 0.0475, 0.864], ["O", 0.0021, 0.241, 0.6877], ["O", 0.6682, 0.3305, 0.9667], ["O", 0.5944, 0.12, 0.9061], ["O", 0.9373, 0.8105, 0.6654], ["Mg", 0.6304, 0.9548, 0.9372], ["Si", 0.236, 0.8756, 0.734], ["O", 0.868, 0.3545, 0.8008], ["O", 0.3236, 0.9859, 0.9138], ["Si", 0.3956, 0.3138, 0.9037], ["Mg", 0.6906, 0.3912, 0.7392], ["O", 0.2301, 0.3477, 0.854], ["Si", 0.7711, 0.9528, 0.7405], ["Si", 0.2764, 0.1013, 0.6959], ["O", 0.4186, 0.2168, 0.8778], ["O", 0.4408, 0.1336, 0.6966], ["Mg", 0.8875, 0.7012, 0.7367], ["O", 0.6734, 0.1595, 0.668], ["O", 0.4747, 0.4879, 0.6202], ["O", 0.1804, 0.9741, 0.7181], ["Si", 0.0272, 0.4943, 0.893], ["Si", 0.3767, 0.1292, 0.7778], ["O", 0.8258, 0.6507, 0.9653], ["O", 0.9286, 0.1504, 0.7399], ["O", 0.0899, 0.7208, 0.7384], ["O", 0.2497, 0.3364, 0.6611], ["Si", 0.4413, 0.0803, 0.8891], ["Si", 0.9487, 0.492, 0.7786], ["Mg", 0.1773, 0.5932, 0.7316], ["Mg", 0.9355, 0.2328, 0.7778], ["Mg", 0.8985, 0.3806, 0.8409], ["O", 0.3151, 0.8152, 0.8181], ["Si", 0.1888, 0.3329, 0.6929], ["O", 0.9923, 0.5027, 0.9651], ["O", 0.8246, 0.1585, 0.9644], ["O", 0.6872, 0.3429, 0.6185], ["Mg", 0.9941, 0.3317, 0.9507], ["O", 0.7495, 0.0019, 0.7742], ["O", 0.3846, 0.6841, 0.6242], ["Mg", 0.2066, 0.2308, 0.8192], ["O", 0.3242, 0.6654, 0.9646], ["O", 0.1652, 0.8344, 0.963], ["O", 0.5865, 0.9993, 0.8144], ["Mg", 0.3458, 0.5125, 0.9466], ["O", 0.4693, 0.7583, 0.9158], ["O", 0.5148, 0.0282, 0.6192], ["O", 0.4347, 0.9945, 0.86], ["O", 0.0099, 0.0081, 0.6231], ["Mg", 0.9946, 0.6722, 0.9442], ["Mg", 0.1831, 0.0237, 0.9386], ["Mg", 0.6314, 0.3067, 0.6793], ["O", 0.7146, 0.8487, 0.9631], ["O", 0.308, 0.9683, 0.7639], ["Si", 0.2408, 0.6697, 0.7996], ["O", 0.4007, 0.6387, 0.8636], ["Si", 0.862, 0.1964, 0.7127], ["O", 0.4978, 0.2558, 0.7573], ["O", 0.269, 0.1974, 0.7828], ["O", 0.567, 0.9024, 0.6585], ["Si", 0.9054, 0.087, 0.8396], ["O", 0.5027, 0.5137, 0.9666], ["O", 0.0068, 0.1751, 0.8125], ["O", 0.0043, 0.0127, 0.9651], ["O", 0.0738, 0.6279, 0.7977], ["O", 0.863, 0.4283, 0.8809], ["O", 0.3219, 0.6833, 0.7685], ["Si", 0.8678, 0.9218, 0.9431], ["O", 0.8497, 0.1863, 0.8554], ["Si", 0.6653, 0.9142, 0.8029], ["O", 0.79, 0.296, 0.7174], ["Si", 0.8271, 0.4875, 0.6324], ["O", 0.7252, 0.0222, 0.7114], ["Mg", 0.3083, 0.7995, 0.9362], ["O", 0.6605, 0.7115, 0.8863], ["O", 0.3393, 0.2091, 0.6212], ["Mg", 0.0079, 0.1878, 0.6435], ["Si", 0.0658, 0.9186, 0.6459], ["O", 0.4148, 0.1044, 0.8107], ["O", 0.8017, 0.1299, 0.6224], ["O", 0.1298, 0.3273, 0.6177], ["O", 0.4504, 0.5339, 0.7524], ["Mg", 0.5128, 0.1698, 0.9454], ["Mg", 0.5224, 0.9894, 0.6967], ["O", 0.2283, 0.2078, 0.9132], ["Si", 0.4802, 0.6877, 0.764], ["O", 0.3469, 0.8414, 0.717], ["Mg", 0.8497, 0.8745, 0.8875], ["O", 0.101, 0.6357, 0.9124], ["O", 0.2545, 0.2388, 0.7103], ["Si", 0.3925, 0.3505, 0.6427], ["O", 0.1896, 0.0522, 0.6656], ["O", 0.2546, 0.5396, 0.8155], ["O", 0.5595, 0.7453, 0.7949], ["O", 0.1731, 0.3497, 0.9648], ["O", 0.2414, 0.4801, 0.7093], ["O", 0.0366, 0.4378, 0.7583], ["Mg", 0.6499, 0.4867, 0.9492], ["O", 0.8173, 0.6277, 0.6195], ["Si", 0.5358, 0.7473, 0.6438], ["Si", 0.4966, 0.6596, 0.8927], ["Si", 0.4355, 0.9791, 0.826], ["O", 0.9431, 0.85, 0.923], ["O", 0.8085, 0.4853, 0.6657], ["O", 0.0142, 0.3442, 0.9079]]}, "definitions": "The barrier for holes is the channel's valence edge less the insulator's, and that for electrons is the insulator's conduction edge less the channel's. By our own rule, the glass's valence edge passes over one filled level for every 20 anions, which in oxides usually puts it 0.2 to 0.7 eV under the highest, and with nitrogen can put it further. Its conduction edge passes over up to as many empty levels that are spread over fewer than ten atoms.", "notes_on_the_results": {"known_limit": "Against 12 measured cases on GaN and SiC, ten of this method's conduction edges were within about 0.8 eV, as often high as low. MgO's was about 3 eV too low, and that of an oxide of Al and Ti 1.5 eV too high. So a change in the barrier for electrons between insulators was no better than predicting none. "}, "run_times": ["r²SCAN and HSE06 on the channel's crystal (8 atoms): 8 s on 16 vCPUs (Intel Xeon).", "melt, quench and vibrations of the glass with PET-MAD, 6 runs (120 atoms): 3,242 to 4,259 s each on 4 vCPUs (AMD EPYC).", "r²SCAN relaxation of the glass in the DFT code, 6 runs (120 atoms): 161 to 710 s each on 16 vCPUs (Intel Xeon).", "levels of the glass in the DFT code, once with HSE06 and twice with dielectric-dependent PBE0, 6 runs (120 atoms): 285 to 844 s each on 16 vCPUs (AMD EPYC, Intel Xeon).", "melt and quench of the insulator on the channel with PET-MAD, 10 runs (295 atoms): 718 to 3,267 s each on 16 vCPUs (AMD EPYC, Intel Xeon).", "r²SCAN relaxation of the stack in the DFT code, 10 runs (391 atoms): 131 to 776 s each on 16 vCPUs (AMD EPYC, Intel Xeon)."]}